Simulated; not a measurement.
{"formula": "TlIF6", "space_group": "R-3m", "property": "relaxed structure and formation energy", "method": {"name": "r²SCAN", "program": "our DFT code", "known_error": "On oxides and halides in our tests, it missed measured formation enthalpies by 0.07 eV per atom and volumes by 1% on average. Its competing phases and elements may have used any of our builds. Put on one zero, their energies agreed within 0.13 meV per atom in nine of ten, but about one magnetic run in fifty ended in another state."}, "notes": ["A learned potential took the relaxation's first steps, and DFT finished it. No distortion of lower symmetry was looked for, except any that an order of spins or orbitals brings, so the crystal may be unstable against one.", "The values with spin–orbit coupling rest on a further run, with no atom moved. All the others leave it out. In our tests on six compounds, our DFT code and VASP differed by 0.01 eV per atom on average in the coupling's effect on the formation energy.", "The hull is built from a list of measured and predicted phases of these elements, in the same method. Most of those were relaxed by a learned potential and then loosely by DFT, which in a few left the potential's cell as it was.", "Without spin–orbit coupling, which lowers free atoms of Tl, Pb, Bi and Po, the cohesive energy is too high.", "The formation energy is relative to hcp Tl, solid I₂ and F₂ molecules.", "Our list of phases has no other structure of this formula, so none was compared.", "The gap of a halide in r²SCAN is typically 25 to 35% too narrow, by our tests.", "With spin–orbit coupling a gap in r²SCAN is usually too narrow, so it needn't be nearer the real one than the gap without."], "values": {"formation_energy_eV_per_atom": -1.71, "energy_above_hull_meV_per_atom": 61, "cohesive_energy_eV_per_atom": 2.79, "band_gap_eV": 3.72, "gap_is_direct": false, "least_direct_gap_eV": 4.03, "density_g_per_cm3": 5.23, "volume_Å3_per_atom": 17.69, "magnetic_order": "none", "formation_energy_with_spin_orbit_eV_per_atom": -1.671, "band_gap_with_spin_orbit_eV": 3.38, "least_direct_gap_with_spin_orbit_eV": 3.55, "dimensions_of_bonding": 3, "is_polar": false, "nearest_neighbours_Å": {"I–F": 2.0, "Tl–F": 2.95}, "neighbours": {"Tl": "12 F (6 at 2.95 and 6 at 3.19 Å)", "I": "6 F at 2.00 Å [IF₆ octahedron]", "F": "1 I at 2.00 Å and 2 Tl at 2.95 and 3.19 Å"}, "lowest_mixture_of_other_formulas": [{"formula": "IF5", "space_group": "C2/c", "share_of_atoms": 0.525, "formation_energy_eV_per_atom": -1.686, "structure_is_from": "the Materials Project"}, {"formula": "Tl2F5", "space_group": "P6_3mc", "share_of_atoms": 0.438, "formation_energy_eV_per_atom": -2.025, "structure_is_by_analogy": true}, {"formula": "I2", "share_of_atoms": 0.037}], "energy_above_that_mixture_meV_per_atom": 61}, "structure": {"cell": {"a": 7.87, "c": 7.913}, "sites": [["Tl", "3a", 0, 0, 0], ["I", "3b", 0, 0, 0.5], ["F", "18h", 0.1175, 0.8825, 0.6509]], "relaxed_in": "r²SCAN", "before_relaxation": {"source": "a calculated one, made by putting other elements into a structure from the Materials Project or the Crystallography Open Database and relaxing it with the learned potential PET-OMat", "space_group": "R-3m", "cell": {"a": 8.181, "c": 8.122}, "sites": [["Tl", "3a", 0, 0, 0], ["I", "3b", 0, 0, 0.5], ["F", "18h", 0.1142, 0.8858, 0.6477]]}}, "notes_on_the_results": {"notes": ["Through its 12 F, Tl shares faces with 2 I, edges with 6 Tl, and corners with 6 I. Through its 6 F, I shares faces with 2 Tl, and corners with 6 Tl.", "The relaxed crystal is itself among the listed phases, one from Alexandria.", "No moments survive from a start with parallel spins.", "The band gap is indirect, from Γ to the zone-boundary point k = (0.5, 0.5, 0). The least direct gap lies at a point near k = (0, 0.1, 0.69). Here k is in the reciprocal axes of the conventional cell."]}, "run_times": {"relaxation_and_ground_state": ["Our DFT code, r²SCAN single point, 2 runs (8 atoms): 5 s (54 k-points) and 8 s (80 k-points, spin-polarised) on 4 vCPUs (Intel Xeon).", "Our DFT code, r²SCAN relaxation (8 atoms, 80 k-points, 7 steps): 11 s on 4 vCPUs (Intel Xeon).", "Our DFT code, r²SCAN relaxation (8 atoms, 7×7×7 k-mesh, 2 steps): 8 s on 16 vCPUs (Intel Xeon).", "Our DFT code, r²SCAN single point with band energies, 4 runs (8 atoms, 80 k-points): from 7 s (bands at 26 k-points) to 12 s (bands at 61 k-points) on 4 vCPUs (Intel Xeon), summing to 35 s.", "Our DFT code, r²SCAN+SOC single point with band energies (8 atoms, 54 k-points, bands at 11 k-points): 11 s on 4 vCPUs (Intel Xeon).", "Our DFT code, r²SCAN+SOC single point with band energies (8 atoms, 54 k-points, with a search for the band edges over many further k-points): 7 s on 16 vCPUs (Intel Xeon).", "Together these used 8.7 vCPU-minutes."]}}